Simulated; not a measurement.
{"property": "capture of carriers at a defect's level", "host": "crystalline InGaZnO₄, with Ga and Zn ordered in rows", "formula": "InGaZnO4", "space_group": "P2/m", "defect": "W on a site of In next to an interstitial O", "symbol": "W_In–O_i", "level": "(+1/0)", "lies_on": "site 1 of In's 2 kinds (6 O at a mean 2.19 Å in the crystal)", "method": "Every value is calculated by DFT, and not measured, in our plane-wave PAW DFT code. Each is under its method's name: the screened hybrid HSE06; DD-r²SCAN, which is r²SCAN with a share of 1/ε∞ = 0.247 of unscreened exact exchange; the middle-range hybrid HISS; or plain r²SCAN, whose gap is too narrow. The cell has 168 sites, on r²SCAN's lattice, with one mean-value k-point and smooth cutoffs centred on 510 eV (HSE06 and HISS) and 540 eV (DD-r²SCAN and r²SCAN). Each charge's start came from a search of many sites, shapes and spins in r²SCAN and HSE06, on an earlier build. HSE06 relaxed those starts. To find two states that a downhill path joins, one charge's structure is then given the other charge and relaxed. Each method relaxed both states at those spins, and followed each along the line through the minima, with closed shells kept unpolarised. Lower electronic states were searched for at both minima's structures, and not at the other points. The points take a looser SCF tolerance than the default, which moved a test's energy by under 0.2 meV. Where the carrier leaves its orbital on the defect, the difference of the two curves is extended as a straight line. Levels have Kumagai and Oba's correction (Phys. Rev. B 89, 195205), and count from that method's own band edges. The ions beyond the cell are added, as a second vibration that a point charge displaces, to the relaxation energies, Huang–Rhys factors, light, barriers and cross-sections. Cross-sections follow Alkauskas, Yan and Van de Walle (Phys. Rev. B 90, 075202), on each method's anharmonic curves. All take HSE06's electron–phonon coupling with the bands within 26 meV of the edge, uncorrected for the cell's charge, and a point charge's Sommerfeld factor at HSE06's harmonic mean mass. That analysis is by our own code. There is no spin–orbit coupling, dispersion term, vibrational entropy or narrowing of the gap by vibrations.", "lab_check": {"result": "This kind missed most of the marks that were set before it was compared with measurements. Only its levels passed. The figures are HSE06's, mostly for Si, Ge and GaN, and no gate oxide or silicon nitride was checked.", "levels": "Passed in HSE06 and DD-r²SCAN, and missed in the other two. 55 of 57 were found, and missed by 0.13 eV on average (10% of the gap), and by up to 0.67. DD-r²SCAN's missed by 0.13, HISS's by 0.18 and r²SCAN's by 0.28. Differences within a host missed by 0.14 eV, which is 90% of their mean size, though those over 0.2 eV had the right sign in 93% of pairs. The only three in oxides (Ga₂O₃ and ZnO) were all about 0.4 eV too shallow (34 to 71% of their depth). HSE06's gaps of GaN and AlN are 8% too narrow, and the other hybrids' 5 to 16% too wide. Oxides' gaps may be further off.", "relaxation_energies": "Missed. 20 were too large by 0.17 eV on average (53% of the measured mean), as an offset and not a factor, and the other hybrids' were larger still. In GaN about 0.07 eV of that comes from how the measured ones are defined. Changes within a host were good to 28%, and those over 0.1 eV had the right sign in 96% of pairs. Ten phonon energies were 37% too low, largely as they leave out the ions beyond the cell.", "light": "Missed. All 16 energies were too low, by 0.45 eV on average (17%; DD-r²SCAN's missed by 12% and HISS's by 11%) and by up to 1.3 in ZnO, though changes over 0.2 eV within a host all had the right sign. Ten widths in GaN were within 11% on average, but their order was unreliable.", "cross_sections": "Missed badly. 30 of 44 got a value. The 16 that release under three times their relaxation energy were off by a median factor of 10, and by up to 10⁵. The other 14 were off by a median factor of about 6,000, and by up to 10¹⁰ or more, nearly all too low, as were all 7 at attractive centres.", "barriers": "Missed. The cross-sections' own had a value for only 11, which missed by 0.02 eV on average, or as much as their size. Of the 16 classical barriers on the curves, 8 were under 0.1 eV, and the rest were 0.12 to 2.3 eV. So a high barrier or a small cross-section here doesn't show that the real capture is slow."}, "known_error": "A random sample, of 69 levels of 25 defects, was repeated in HSE06 in a cell about twice as large, at one k-point. In gaps over 2 eV the levels moved by 0.3% of the gap on average, the relaxation energies by 1.5% of their mean and the barriers by 5% of theirs. In narrower gaps those were 1.3%, 7% and 27%, the last mostly in a few cases. Cross-sections typically moved under twofold, but at worst by over 10⁵ (in Ge). By the later, fuller set of those repeats, about one in nine distances between the minima, and one in seven Huang–Rhys factors, moved by 10% or more. Searching 26 crossings in all coordinates changed their barriers by about 20% of their mean, and lowered 5 by over 0.1 eV. In a small cell, VASP's HSE06 repeated 172 sums of the two relaxation energies to 0.3% of their mean in the wider gaps, and to 0.5% in the narrower. In one more it ended in another electronic state, and was 55% higher. A barrier that rests on an extended curve is rough. Searching 61 defects again, with three times the random moves, found a lower state at 7 of their 183 stable charges (4%).", "definitions": "Q is the mass-weighted distance along the straight line from the higher charge's minimum (x = 0) to the lower's (x = 1). A charge's relaxation energy is its energy at the other's structure above its own minimum. Its phonon energy is from the cell's curvature along Q about that minimum, and its Huang–Rhys factor counts the phonons in its relaxation. A barrier on the curves is the least classical energy at which the two states meet, with the carrier at its band's edge. Tunnelling or a crossing off the line can make a real activation energy far lower, and a repulsive centre's field adds to it. Marcus's is (released − λ)²/4λ, for the mean relaxation energy λ, where the two are within twofold. A capture is inverted if it releases more than the final charge's relaxation energy. Light's energies are vertical ones, between the level and that band's edge. They're given where they lie in the gap and both charges keep the carrier on the defect, and don't show that it glows. A width is at half height, for a Gaussian. It takes one vibration along the line for all those in the cell, and so is narrower than they would give wherever soft and stiff ones both take part. A cross-section is for direct capture by many phonons alone, into one final structure, and is the coefficient over √(3kT/m), with the density-of-states mass. It leaves out capture through excited or hydrogen-like states, other vibrations, Auger capture and light, so a real one can be far larger. The carrier is taken to be in its band, though many oxides trap holes by themselves. A host's atom between the sites, with an empty site beside it, has sometimes just swung aside by about 1 Å, with its bonds whole. A small v is a vacancy.", "notes_with_values_in_HSE06_unless_they_name_another_method": ["Some of these results are doubtful; see the notes after them."], "band_gap_eV": {"HSE06": 3.02, "DD-r²SCAN": 4.08, "HISS": 4.04, "r²SCAN": 1.79}, "level_above_valence_band_eV": {"HSE06": 2.75, "DD-r²SCAN": 3.19, "HISS": 3.13, "r²SCAN": 1.93}, "distance_between_the_minima_u½Å": {"HSE06": 2.44, "DD-r²SCAN": 2.56, "HISS": 2.63, "r²SCAN": 2.18}, "longest_move_of_an_atom_Å": {"HSE06": 0.13, "DD-r²SCAN": 0.13, "HISS": 0.14, "r²SCAN": 0.12}, "part_of_each_relaxation_energy_from_ions_beyond_the_cell_eV": 0.26, "states": [{"charge": 1, "net_spin_μB": 0, "structure_in_HSE06": "One O lies between the sites, with 1 Ga at 1.94 Å, 2 In at 2.09 to 2.10 Å and 1 O at 2.24 Å. One W lies on a 6-fold site of In, with 6 O at 1.70 to 2.10 Å. One O lies between the sites, with 1 W at 1.70 Å, 1 Ga at 2.13 Å and 6 O at 2.24 to 2.67 Å. A 4-fold site of O is empty, 1.20 Å from the O, 2.36 Å from the W and 1.09 Å from the O.", "relaxation_energy_eV": {"HSE06": 0.99, "DD-r²SCAN": 1.06, "HISS": 1.1, "r²SCAN": 0.88}, "phonon_energy_meV": {"HSE06": 33, "DD-r²SCAN": 33, "HISS": 33, "r²SCAN": 34}, "Huang_Rhys_factor": {"HSE06": 26.0, "DD-r²SCAN": 28.0, "HISS": 29.0, "r²SCAN": 22.0}}, {"charge": 0, "net_spin_μB": 1, "structure_in_HSE06": "One O lies between the sites, with 1 Ga at 1.95 Å, 2 In at 2.10 to 2.11 Å and 1 O at 2.25 Å. One W lies on a 6-fold site of In, with 6 O at 1.71 to 2.11 Å. One O lies between the sites, with 1 W at 1.71 Å, 1 Ga at 2.05 Å and 4 O at 2.25 to 2.53 Å. A 4-fold site of O is empty, 1.23 Å from the O, 2.36 Å from the W and 1.08 Å from the O.", "relaxation_is_a_rough_one_from_an_extended_curve_in": "r²SCAN", "relaxation_energy_eV": {"HSE06": 0.99, "DD-r²SCAN": 1.08, "HISS": 1.14, "r²SCAN": 0.84}, "phonon_energy_meV": {"HSE06": 32, "DD-r²SCAN": 32, "HISS": 32, "r²SCAN": 33}, "Huang_Rhys_factor": {"HSE06": 26.0, "DD-r²SCAN": 29.0, "HISS": 31.0, "r²SCAN": 22.0}}], "electron_capture": {"reaction": "W_In–O_i(+1) + e⁻ → W_In–O_i(0)", "centre": "attractive", "energy_released_eV": {"HSE06": 0.27, "DD-r²SCAN": 0.89, "HISS": 0.91, "r²SCAN": -0.13}, "barrier_on_the_curves_eV": {"DD-r²SCAN": 0.01, "HISS": 0.01}, "Marcus's_barrier_eV": {"HSE06": 0.13, "DD-r²SCAN": 0.01, "HISS": 0.01, "r²SCAN": 0.29}, "absorbed_light_that_frees_the_carrier_eV": {"HSE06": 1.26, "DD-r²SCAN": 1.95, "HISS": 2.02, "r²SCAN": 0.74}, "doubts_on_the_cross_section": "An attractive centre often captures much faster through its hydrogen-like states.", "direct_multiphonon_cross_section_at_300_K_cm²": {"HSE06": 8.4e-16, "DD-r²SCAN": 1.3e-13, "HISS": 1.2e-13, "r²SCAN": 8.2e-19}, "its_range_among_the_hybrids_in_decades": 2.2, "in_HSE06": {"coupling_eV_per_u½Å": 0.059, "coupling_taken_at": "W_In–O_i(0)", "Sommerfeld_factor_at_300_K": 6.9, "coefficient_at_300_K_cm³_per_s": 2e-08, "cross_section_cm²": {"150 K": 1.6e-16, "450 K": 1.8e-15}, "its_activation_energy_near_300_K_eV": 0.06}}, "hole_capture": {"reaction": "W_In–O_i(0) + h⁺ → W_In–O_i(+1)", "centre": "neutral", "energy_released_eV": {"HSE06": 2.75, "DD-r²SCAN": 3.19, "HISS": 3.13, "r²SCAN": 1.93}, "Marcus's_barrier_eV": {"HSE06": 0.78, "DD-r²SCAN": 1.05, "HISS": 0.9, "r²SCAN": 0.33}, "emitted_light_eV": {"HSE06": 1.76, "DD-r²SCAN": 2.13, "HISS": 2.03, "r²SCAN": 1.05}, "its_width_at_0_K_eV": {"HSE06": 0.47, "DD-r²SCAN": 0.48, "HISS": 0.49, "r²SCAN": 0.46}, "doubts_on_the_cross_section": "The coupling along the line is very weak, as it is where symmetry forbids it, so other vibrations, or a band just past the edge, may carry the capture.", "direct_multiphonon_cross_section_at_300_K_cm²": {"HSE06": "under 1e-24", "DD-r²SCAN": "under 1e-24", "HISS": "under 1e-24", "r²SCAN": 3.5e-21}, "in_HSE06": {"coupling_eV_per_u½Å": 0.0007, "coupling_taken_at": "W_In–O_i(+1)", "Sommerfeld_factor_at_300_K": 1.0}}, "agreement_between_methods": {"the_level_lies": {"in the gap's upper half": "HSE06, DD-r²SCAN and HISS", "outside the gap": "r²SCAN"}, "the_lower_barrier_on_the_curves_is": {"the electron's": "HSE06, DD-r²SCAN, HISS and r²SCAN"}, "the_electron's_capture_is": {"not inverted": "HSE06, DD-r²SCAN, HISS and r²SCAN"}, "the_hole's_capture_is": {"inverted": "HSE06, DD-r²SCAN, HISS and r²SCAN"}, "range_of_λ_among_the_hybrids_as_percent_of_its_mean": 12}, "atoms_in_HSE06": {"orbital_that_takes_the_carrier": "By Löwdin's projections at x = 0.5 and one k-point, which can make like atoms differ, it has 68% on W1 (mostly d), 6% on O3 (mostly p) and 5% on O4 (mostly p), and 1% on the half of the atoms that is furthest from the defect.", "bonds_and_near_distances_that_change_most_Å_from_+1_to_0": ["In4–O3 2.373 → 2.229", "O3–W1 1.881 → 2.012", "O4–In2 2.439 → 2.311", "O4–W1 1.890 → 2.016", "In3–O4 2.347 → 2.227", "In1–O3 2.416 → 2.304"], "columns": "atom | place at x = 0, in Å from the defect's middle | move to x = 1, in Å | moments at x = 0 and 1, in μB | Bader charges likewise", "nearest_atoms": ["O1 | 0.52 0.29 -0.36 | -0.03 0.01 -0.03 | 0.00 -0.03 | -1.00 -1.06", "O2 | -1.42 -0.82 -0.52 | -0.03 -0.02 0.02 | 0.00 -0.01 | -1.25 -1.26", "O3 | -0.21 1.48 1.91 | -0.09 0.09 -0.04 | 0.00 0.04 | -1.25 -1.30", "O4 | 1.19 -0.93 1.92 | 0.01 -0.12 -0.04 | 0.00 0.04 | -1.25 -1.30", "Ga1 | -0.50 -0.28 -2.14 | 0.01 0.01 0.05 | 0.00 0.00 | 2.02 2.02", "O6 | 1.38 2.58 0.04 | -0.03 0.06 -0.02 | 0.00 0.03 | -1.30 -1.30", "In1 | -2.18 0.61 0.81 | 0.04 0.02 0.03 | 0.00 0.00 | 1.97 1.97", "In2 | -0.57 -2.20 0.81 | 0.04 0.03 0.03 | 0.00 0.00 | 1.97 1.97", "O7 | 2.93 -0.10 0.04 | 0.02 -0.05 -0.02 | 0.00 0.03 | -1.30 -1.30", "O8 | 1.16 0.68 -2.60 | 0.02 0.00 -0.01 | 0.00 0.00 | -1.30 -1.30", "O9 | -0.34 -2.19 -2.44 | 0.01 0.02 0.00 | 0.00 0.00 | -1.33 -1.33", "O10 | -2.06 0.81 -2.44 | 0.02 -0.01 0.00 | 0.00 0.00 | -1.33 -1.33", "In3 | 2.92 -2.13 0.88 | -0.03 0.00 0.04 | 0.00 0.03 | 1.99 1.97", "In4 | -0.38 3.61 0.88 | -0.01 -0.03 0.05 | 0.00 0.03 | 1.99 1.97", "Zn1 | 1.24 -1.18 4.01 | -0.01 0.00 -0.10 | 0.00 0.00 | 1.36 1.36"]}, "curves_in_HSE06": {"columns": "x | Q in u½Å | the cell's energy in eV above its own minimum, of W_In–O_i(+1) | of W_In–O_i(0). Brackets mark a point that the curve leaves out, as one charge's electrons are changing their state there or before it, and a dash one that wasn't obtained.", "points": ["-1.64 | -4.02 | 2.627 | –", "-1.24 | -3.04 | 1.423 | –", "-0.84 | -2.06 | 0.619 | –", "-0.43 | -1.04 | 0.152 | (1.037)", "0.00 | 0.00 | 0.000 | 0.729", "0.25 | 0.61 | 0.048 | 0.415", "0.50 | 1.22 | 0.189 | 0.184", "0.75 | 1.83 | 0.417 | 0.046", "1.00 | 2.44 | 0.728 | 0.000", "1.44 | 3.51 | 1.462 | 0.140", "1.90 | 4.65 | 2.514 | 0.602", "2.38 | 5.81 | 3.853 | 1.406", "2.86 | 6.99 | 5.533 | 2.611"]}, "host_crystal": {"primitive_cell_Å": ["6.6346 0.0248 0.0275", "-1.6479 2.8543 0.0000", "1.6985 0.9806 8.6074"], "supercell_matrix": [[-2, -3, 1], [0, 3, -1], [-1, -3, -1]], "nearest_image_Å": 13.2, "means_over_directions_in_r²SCAN": {"optical_permittivity": 4.05, "static_permittivity": 11.9, "mean_longitudinal_optical_phonon_meV": 70}, "masses_of_one_band_and_valley_in_HSE06": {"electron": {"density_of_states": 0.25, "harmonic_mean": 0.25}, "hole": {"density_of_states": 2.1, "harmonic_mean": 1.7}}}, "notes_on_the_results": {"notes_with_values_in_HSE06_unless_they_name_another_method": ["This W_In–O_i(+1) lies 0.11 eV above the lowest that was found at that charge, and so is metastable. The level between the two charges' lowest states is at 2.85 eV from the valence band's edge.", "In r²SCAN the level lies outside the gap, so one of the two charges would give up its carrier to a band."]}, "run_times": ["HSE06 relaxation and search for lower electronic states in our DFT code, 4 runs (169 atoms): 26 to 48 s each on one H100.", "HSE06 in our DFT code: both charges' relaxations, the points of both curves, and the searches for lower electronic states (169 atoms): 231 s on one H100.", "HSE06 relaxation of the perfect supercell, and band edges in the primitive cell, in our DFT code (168 atoms): 20 s on one H200.", "HSE06 electron–phonon couplings with the band edges in our DFT code (169 atoms): 150 s on one H100.", "DD-r²SCAN in our DFT code: both charges' relaxations, the points of both curves, and the searches for lower electronic states (169 atoms): 277 s on one H100.", "DD-r²SCAN relaxation of the perfect supercell, and band edges in the primitive cell, in our DFT code (168 atoms): 27 s on one H200.", "HISS in our DFT code: both charges' relaxations, the points of both curves, and the searches for lower electronic states (169 atoms): 281 s on one H100.", "HISS relaxation of the perfect supercell, and band edges in the primitive cell, in our DFT code (168 atoms): 41 s on one H200.", "r²SCAN in our DFT code: both charges' relaxations, the points of both curves, and the searches for lower electronic states (169 atoms): 1,087 s on 32 vCPUs (AMD EPYC 9755).", "r²SCAN relaxation of the perfect supercell, and band edges in the primitive cell, in our DFT code (168 atoms): 18 s on 32 vCPUs (AMD EPYC)."]}